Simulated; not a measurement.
{"formula": "ScNiRhSi3", "space_group": "I4/mmm", "property": "electric field gradients and quadrupole couplings", "method": {"name": "r²SCAN", "program": "our DFT code", "known_error": "In our tests on 74 crystals, 83 quadrupole couplings of various elements lay typically 10% from the measured ones, and within 25% four times in five, though small ones can be far off."}, "notes": ["The gradients are for atoms at rest. Vzz is the tensor's principal value of largest size. A coupling is the size of eQVzz/h, for the isotope's tabulated quadrupole moment Q (Stone, IAEA, INDC(NDS)-0833, 2021). A site's number counts its element's sites in the structure's order.", "The gradient at Ni is less sure than the known error says. In our repeats of gradients over 0.3 × 10²¹ V/m² that passed our other checks, our DFT code's and VASP's sizes differed by over a quarter at 17 of 48 sites of Ni and 12 of 44 of Ir, against 4% of all others."], "caution": "Some of these results are doubtful; see the notes after them.", "values": {"sites": {"Sc": {"Vzz_1e21_V_per_m2": -0.4, "asymmetry": 0.0, "Vzz_axis": "along c", "isotope": "45Sc", "quadrupole_coupling_size_MHz": 2.11, "highest_NQR_line_MHz": 0.453}, "Ni": {"Vzz_1e21_V_per_m2": -2.95, "asymmetry": 0.0, "isotope": "61Ni", "quadrupole_coupling_size_MHz": 11.6, "highest_NQR_line_MHz": 5.78}, "Rh": {"Vzz_1e21_V_per_m2": 6.45, "asymmetry": 0.0}, "Si1": {"Vzz_1e21_V_per_m2": -1.97, "asymmetry": 0.0}, "Si2": {"Vzz_1e21_V_per_m2": 4.94, "asymmetry": 0.36}}}, "structure": {"cell": {"a": 3.901, "c": 23.408}, "sites": [["Sc", "4e", 0, 0, 0.1453], ["Ni", "4e", 0, 0, 0.4022], ["Rh", "4d", 0, 0.5, 0.25], ["Si", "4e", 0, 0, 0.3071], ["Si", "8g", 0, 0.5, 0.0505]], "relaxed_in": "r²SCAN", "starting_structure": "a calculated one, made by putting other elements into a structure from the Materials Project or the Crystallography Open Database and relaxing it with the learned potential PET-OMat"}, "ground_state": {"method": "r²SCAN", "program": "our DFT code", "energy_above_hull_meV_per_atom": 11, "magnetic_order": "none"}, "notes_on_the_results": {"notes": ["At Ni, Rh, Si1 and Si2, a coarser mesh of k-points may change the gradient by up to a quarter, or by 0.04 × 10²¹ V/m² where it is small."]}, "run_times": {"this_property": ["Our DFT code, r²SCAN single point with electric field gradients (12 atoms, 1,024 k-points): 10 s on 16 vCPUs (AMD EPYC).", "Our DFT code, r²SCAN single point with electric field gradients (12 atoms, 675 k-points): 20 s on 4 vCPUs (AMD EPYC).", "Together these used 4.0 vCPU-minutes."]}}